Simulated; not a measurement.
{"formula": "Mn2Ti3Sb(PO4)6", "space_group": "R3", "property": "refractive index and optical absorption", "method": {"name": "r²SCAN+U by independent particles, moved to HSE06's gap, without excitons, local fields, phonons or spin–orbit coupling", "program": "dft", "known_error": "We have no test on magnets, and in our tests on 54 other crystals with direct gaps over 1.2 eV, it missed the refractive index measured below the gap by 3% on average."}, "notes": ["In a magnet one shift for all transitions is crude, and those within an ion's own shell, which colour many such crystals, are missing. If p, d or f levels of Sb form a band edge, spin–orbit coupling mixes them, which can brighten a weak or forbidden transition, though not one that parity forbids.", "HSE06 can hold up moments and open a false gap in a compound that is really a metal, as many with one d electron or a mixed valence are.", "The onsets share the error of HSE06's gap. In our tests on 44 magnetic insulators of 3d metals, HSE06 missed the measured gap, mostly an edge of absorption, by 0.7 eV on average, and was usually too wide.", "Coordinates of k are in the reciprocal axes of the conventional cell.", "The remaining notes are on the crystal's structure and ground state.", "In our tests on oxides, the gap in r²SCAN with a U missed measured ones by 0.5 eV on average, and was about as often too wide as too narrow.", "r²SCAN+U can choose the wrong magnetic order, or give one to a crystal that really has none."], "caution": "The crystal's structure or ground state is in some doubt; see the notes after the results.", "structure": {"cell": {"a": 8.733, "c": 20.617}, "sites": [["Mn", "3a", 0, 0, 0.0018], ["Mn", "3a", 0, 0, 0.503], ["Ti", "3a", 0, 0, 0.1448], ["Ti", "3a", 0, 0, 0.3512], ["Ti", "3a", 0, 0, 0.6561], ["Sb", "3a", 0, 0, 0.849], ["P", "9b", -0.0055, 0.3094, 0.756], ["P", "9b", 0.0061, 0.7043, 0.2499], ["O", "9b", -0.0181, 0.1737, 0.7042], ["O", "9b", -0.0097, 0.1616, 0.4167], ["O", "9b", 0.0198, 0.8312, 0.925], ["O", "9b", 0.0123, 0.8183, 0.3076], ["O", "9b", 0.09, 0.4058, 0.4911], ["O", "9b", 0.118, 0.6543, 0.8537], ["O", "9b", 0.1679, 0.4814, 0.7424], ["O", "9b", 0.1681, 0.6768, 0.2529]], "relaxed_in": "r²SCAN+U (U = 1.7 eV on Mn and 1.4 eV on Ti)", "starting_structure": "a calculated one from the Materials Project"}, "values": {"refractive_index_at_long_wavelengths": 1.85, "electronic_permittivity": 3.44, "refractive_index_at_589_nm": 1.88, "refractive_index_at_589_nm_by_polarisation": {"across c": 1.82, "along c": 1.98}, "birefringence_at_long_wavelengths": 0.042, "birefringence_at_589_nm": 0.154, "abbe_number": null, "onset_of_direct_absorption_at_1_per_μm_eV": 1.99, "onset_above_band_gap_eV": 0.08, "onset_of_direct_absorption_at_10_per_μm_eV": 2.33, "direct_absorption_at_589_nm_per_μm": 0.037, "efficiency_of_an_ideal_solar_cell_0.5_μm_thick_by_direct_absorption_percent": 9.1}, "ground_state": {"method": "r²SCAN+U", "program": "dft", "energy_above_hull_meV_per_atom": 46, "magnetic_order": "ferrimagnetic", "kind_of_order_is_decided_in_this_method": false}, "notes_on_the_results": {"notes": ["Every transition is moved up by 0.89 eV, which makes the least direct gap 1.93 eV, as in HSE06. That is also its band gap, to within 0.02 eV.", "The transition across r²SCAN+U's least direct gap, at the zone-boundary point k = (0, 0, 1.5), is forbidden or nearly so: its Kane energy 2|p|²/m is under 0.01 eV. The first transition at that point whose mean Kane energy is 1 eV or more lies 2.85 eV higher.", "Up to 9 eV, the mean ε₂, smoothed by 0.1 eV, has 6 peaks, of which the lowest in energy and the most prominent are 0.46 at 2.3 eV, 3.0 at 5.3 eV, 2.2 at 5.9 eV and 2.7 at 6.6 eV.", "Light of 589 nm lies above the direct gap, so the index there is the real part of a complex one, which we haven't tested and which can change fast with the wavelength. The mean index doesn't rise from 656 nm to 486, where it is 1.95 and 1.88, so it has no Abbe number.", "Sunlight (AM1.5G) offers 16.7 mA/cm² above the band gap of 1.91 eV, of which a film 500 nm thick on a mirror, with no reflection at its front, absorbs 6.2. With only the radiative loss of a perfect absorber with that gap, a film's efficiency would be 9.1%.", "The remaining notes are on the crystal's structure and ground state.", "The crystal's relaxation moved far from the starting structure.", "The magnetic order is undecided, since the lowest states are too close to rank with confidence."]}, "run_times": {"this_property": ["HSE06 single point with band energies (36 atoms, 16 k-points, bands at 2 k-points, spin-polarised): 2.0 min on 16 vCPUs (AMD EPYC).", "r²SCAN+U single point with independent-particle optics (36 atoms, 128 k-points, 254 bands, k·p interpolation between the k-points, spin-polarised): 2.6 min on 16 vCPUs (AMD EPYC).", "r²SCAN+U single point with independent-particle optics (36 atoms, 128 k-points, 1 k-point for the optics, 70 empty bands, spin-polarised): 1.9 min on 16 vCPUs (AMD EPYC).", "Together these used 1.7 vCPU-hours."]}}